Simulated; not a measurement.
{"formula": "La3Co3Ga", "space_group": "Cmcm", "property": "relaxed structure and formation energy", "method": {"name": "r²SCAN", "program": "dft", "known_error": "On magnetic metals in our tests, it missed measured formation enthalpies by 0.08 eV per atom and volumes by 2% on average. Its competing phases and elements may have used any of our builds. Put on one zero, their energies agreed within 0.13 meV per atom in nine of ten, but about one magnetic run in fifty ended in another state."}, "notes": ["The hull is built from a list of measured and predicted phases of these elements, in the same method. Most of those were relaxed by a learned potential and then loosely by DFT, which in a few left the potential's cell as it was.", "In our tests the cohesive energies of 22 transition metals missed by 0.4 eV per atom on average, and a compound carries its elements' errors in proportion.", "The states at the Fermi level are averaged over about 0.1 eV.", "A label such as La1 counts that element's sites, in the structure's order.", "The formation energy is relative to double hcp La, ferromagnetic fcc Co (lower in r²SCAN than its usual form) and α-Ga.", "Our list of phases has no other structure of this formula, so none was compared.", "r²SCAN puts the magnetic metals Cr, Fe and Co too low in energy beside many of their compounds, so one that has been made can seem unstable, most of all where that element is among its competing phases. In our tests, the formation energies of CoSb, Co₂P, Zr₂Co, HfCo₂, FeGe, FeSi and Cr₃Si lay about 0.1 to 0.2 eV per atom above measured ones, but those of Pt's alloys with Cr or Fe (CrPt₃, FePt, FePt₃ and Fe₃Pt) lay about as far below.", "r²SCAN can give a metal moments that are too large, or that the real one lacks, and can choose the wrong order."], "caution": "Some of these results are doubtful; see the notes after them.", "structure": {"cell": {"a": 4.348, "b": 10.949, "c": 12.861}, "sites": [["La", "4c", 0, -0.027, 0.25], ["La", "8f", 0, 0.2618, 0.1067], ["Co", "4c", 0, 0.6431, 0.25], ["Co", "8f", 0, 0.439, 0.5833], ["Ga", "4a", 0, 0, 0]], "relaxed_in": "r²SCAN", "before_relaxation": {"source": "a calculated one from the Alexandria database", "space_group": "Cmcm", "cell": {"a": 4.142, "b": 10.136, "c": 13.906}, "sites": [["La", "4c", 0, 0.0018, 0.25], ["La", "8f", 0, 0.2873, 0.1046], ["Co", "4c", 0, 0.6875, 0.25], ["Co", "8f", 0, 0.4256, 0.5864], ["Ga", "4a", 0, 0, 0]]}}, "values": {"formation_energy_eV_per_atom": -0.152, "energy_above_hull_meV_per_atom": 87, "cohesive_energy_eV_per_atom": 4.27, "band_gap_eV": 0.0, "states_at_fermi_level_per_eV_per_atom": 0.61, "unenhanced_sommerfeld_coefficient_mJ_per_K2_per_mol_of_atoms": 1.44, "density_g_per_cm3": 7.19, "volume_Å3_per_atom": 21.87, "magnetic_order": "antiferromagnetic", "kind_of_order_is_decided_in_this_method": true, "net_moment_μB_per_formula_unit": 0.0, "dimensions_of_bonding": 3, "is_polar": false, "nearest_neighbours_Å": {"Co–Co": 2.32, "Co–Ga": 2.51, "La–Co": 2.86}, "neighbours": {"La1": "7 Co (2 at 2.86, 4 at 3.20 and 1 at 3.61 Å), 2 Ga at 3.23 Å and 6 La (2 at 3.66 and 4 at 3.67 Å)", "La2": "6 Co at 3.11 to 3.29 Å, 3 Ga (1 at 3.18 and 2 at 3.66 Å) and 6 La at 3.51 to 3.69 Å", "Co1": "2 Co at 2.32 Å (134° apart) and 7 La (2 at 2.86, 4 at 3.13 and 1 at 3.61 Å)", "Co2": "2 Co at 2.32 and 2.53 Å, 2 Ga at 2.51 Å and 6 La at 3.11 to 3.29 Å", "Ga": "4 Co at 2.51 Å and 8 La (2 at 3.18, 2 at 3.23 and 4 at 3.66 Å)"}, "lowest_mixture_of_other_formulas": [{"formula": "LaCo3", "space_group": "R-3m", "share_of_atoms": 0.476, "formation_energy_eV_per_atom": -0.036, "structure_is_from": "Alexandria"}, {"formula": "La5Ga3", "space_group": "P4/ncc", "share_of_atoms": 0.381, "formation_energy_eV_per_atom": -0.557, "structure_is_from": "the Materials Project"}, {"formula": "LaCo", "space_group": "P6_3/mmc", "share_of_atoms": 0.143, "formation_energy_eV_per_atom": -0.07, "structure_is_from": "our own calculations"}], "energy_above_that_mixture_meV_per_atom": 87}, "notes_on_the_results": {"notes": ["DFT reaches this structure both by itself and after a learned potential has taken the relaxation's first steps. No distortion of lower symmetry was looked for, except any that an order of spins or orbitals brings, so the crystal may be unstable against one.", "The crystal's relaxation moved far from the starting structure.", "The relaxed crystal is itself among the listed phases, one built by analogy with a form of Pr₃Co₃Ga."]}, "run_times": {"relaxation_and_ground_state": ["The learned potential PET-OMat, first guess at the structure, which DFT may not use (14 atoms): 8 s on 4 vCPUs (Intel Xeon).", "r²SCAN single point, 3 runs (14 atoms): from 24 s (40 k-points, spin-polarised) to 27 s (180 k-points, light settings) on 4 vCPUs (AMD EPYC), summing to 76 s.", "r²SCAN single point, 27 runs (spin-polarised): from 13 s to 3.0 min (both of those: 14 atoms, 180 k-points, light settings) on 16 vCPUs (AMD EPYC), summing to 20 min.", "r²SCAN relaxation, 3 runs (spin-polarised): from 18 s (14 atoms, 54 k-points, 6 steps) to 62 s (14 atoms, 180 k-points, 8 steps) on 16 vCPUs (AMD EPYC), summing to 2.2 min.", "r²SCAN single point (14 atoms, 180 k-points, spin-polarised, light settings): 81 s on 16 vCPUs (AMD EPYC).", "r²SCAN single point with band energies (28 atoms, 162 k-points, bands at 102 k-points, spin-polarised): 2.3 min on 16 vCPUs (AMD EPYC).", "Together these used 6.9 vCPU-hours."]}}